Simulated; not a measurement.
{"formula": "C5H3N2S2", "space_group": "P2_1", "property": "band gap", "method": {"name": "HSE06, without phonons or spin–orbit coupling", "program": "dft"}, "notes": ["Whether the gap is direct is judged in the zone of the magnetic cell, which is twice as large as the crystal's primitive cell and folds its bands.", "The remaining notes are on the crystal's structure and ground state.", "A measured crystal that otherwise matches it is reported with a distortion to a lower symmetry, which the calculated one lacks.", "r²SCAN+rVV10 can choose the wrong magnetic order, or give one to a crystal that really has none."], "values": {"band_gap_eV": 1.54, "gap_type": "indirect", "least_direct_gap_eV": 1.6, "sizes_of_the_largest_moments_within_atomic_spheres_μB": {"N": 0.28}}, "structure": {"cell": {"a": 3.464, "b": 14.319, "c": 5.787, "beta": 104.62}, "sites": [["C", "2a", 0.0175, 0.9663, 0.6016], ["C", "2a", 0.073, 0.8723, 0.661], ["C", "2a", 0.1139, 0.0305, 0.7866], ["C", "2a", 0.224, 0.8484, 0.9037], ["C", "2a", 0.2633, 0, 0.0202], ["H", "2a", 0.0737, 0.1043, 0.7493], ["H", "2a", 0.0969, 0.4882, 0.5817], ["H", "2a", 0.3391, 0.05, 0.1661], ["N", "2a", 0.1094, 0.692, 0.6696], ["N", "2a", 0.3206, 0.9097, 0.0809], ["S", "2a", 0.02, 0.2772, 0.5273], ["S", "2a", 0.2666, 0.7277, 0.9477]], "relaxed_in": "r²SCAN+rVV10", "starting_structure": "a measured one from the Crystallography Open Database"}, "ground_state": {"method": "r²SCAN+rVV10", "program": "dft", "energy_above_hull_meV_per_atom": 342, "band_gap_eV": 0.66, "magnetic_order": "antiferromagnetic"}, "notes_on_the_results": {"notes": ["The remaining notes are on the crystal's structure and ground state.", "Its volume ends 7% smaller than in the measured structure from which it began. The calculation leaves out thermal and zero-point expansion.", "The crystal's relaxation began in space group P2_1 with 48 atoms in the primitive cell, and ended within 0.03 Å of a smaller cell in that group."]}, "run_times": {"this_property": ["HSE06 single point with band energies (48 atoms, 12 k-points, bands at 7 k-points, spin-polarised): 3.0 min on 16 vCPUs (Intel Xeon)."]}}